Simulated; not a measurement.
{"formula": "Li2IrO3", "space_group": "C2/m", "property": "the optical frequencies, with the atoms that move in each", "method": {"name": "lattice dynamics at Γ, starting from the crystal as relaxed in LDA", "program": "our DFT code", "run_in": "LDA", "as_run": ["Our DFT code calculated the vibrations at Γ by perturbation theory in LDA, for the relaxed crystal, in its magnetic order."], "in_general": "The harmonic frequencies at the zone centre of the primitive cell are calculated in the ground state's own method and magnetic order, for a metal or an insulator. They leave out the longitudinal shift, anharmonicity and the rest of the zone, so they can't show that a crystal is stable. Against 15 or more crystals' measurements, r²SCAN's and HSE06's highest frequency was typically 2 or 3% off, more if soft. Our DFT code gives the force constants, or VASP the forces on displaced atoms, from which our own scripts take them. The scripts impose the crystal's symmetry and the acoustic sum rule, and find the modes.", "caveats": ["An imaginary frequency means that in LDA the crystal would distort along that vibration.", "The ground state's runs didn't search the filling of the open d or f shell, so a state of lower energy, perhaps with a gap, may have been missed."]}, "notes": ["Our DFT code calculated the vibrations at Γ by perturbation theory in LDA, for the relaxed crystal, in its magnetic order."], "caution": "Some of these results are doubtful; see the notes after them.", "values": {"lowest_optical_vibration_at_Γ_in_cm⁻¹": -201, "highest_vibration_at_Γ_without_the_longitudinal_shift_in_cm⁻¹": 636}, "structure": {"cell": {"a": 4.909, "b": 8.826, "c": 5.014, "beta": 108.82}, "sites": [["Li", "2a", 0, 0, 0], ["Li", "2d", 0, 0.5, 0.5], ["Li", "4g", 0, 0.3413, 0], ["Ir", "4h", 0, 0.17, 0.5], ["O", "4i", 0.2303, 0, 0.7288], ["O", "8j", 0.2503, 0.1683, 0.255]], "relaxed_in": "LDA", "starting_structure": "a calculated one from the Open Quantum Materials Database"}, "notes_on_the_results": {"notes": ["Optical vibrations at Γ in cm⁻¹, each with the element that has the largest share of its kinetic energy: 201i (72% Ir), 171 (91% Ir), 190 (95% Li), 203 (85% Ir), 219 (90% Li), 248 (72% Li), 284 (97% O), 290 (73% O), 299 (98% Li), 299 (58% O), 317 (89% O), 320 (50% O), 329 (95% Li), 329 (98% Li), 344 (98% Li), 349 (75% O), 374 (78% Li), 391 (94% O), 392 (90% Li), 408 (87% Li), 452 (81% Li), 476 (88% O), 507 (84% O), 512 (75% O), 516 (75% O), 526 (83% O), 537 (98% O), 539 (89% O), 559 (99% O), 562 (71% O), 568 (100% O), 575 (97% O), 636 (100% O).", "An imaginary frequency means that in LDA the crystal would distort along that vibration. Moving the atoms along the vibration at 201i cm⁻¹ would lower the space group to P-1.", "By site, the lowest vibration's kinetic energy is 72% Ir and 22% O2.", "With an imaginary vibration, no element's frequency in step with its copies is given, nor the root mean square of all."]}, "run_times": {"this_calculation": ["Our DFT code, LDA DFPT Γ-point phonons with their ground state (24 atoms, 432 k-points, spin-polarised): 1.9 h on 16 vCPUs (AMD EPYC)."]}}